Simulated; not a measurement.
{"formula": "C6H8Li2O10S2", "space_group": "P-1", "property": "effective masses", "method": {"name": "r²SCAN+rVV10 without spin–orbit coupling or phonons, as the bare bands' conductivity masses, averaged over each edge's carriers at 300 K", "program": "The DFT code and BoltzTraP2 26.3.1"}, "notes": ["A carrier's mass is the harmonic mean over directions.", "The distance to the next band is the least at one k-point, among the states within 0.1 eV of the edge.", "A density-of-states mass gives the effective density of states at 300 K, and can lie under the conductivity mass where a band isn't parabolic.", "Values are capped at 50 mₑ. A heavier mass is only rough, and the interpolation's noise can make it far too light.", "Coordinates of k are in the reciprocal axes of the conventional cell.", "The remaining notes are on the crystal's structure and ground state.", "The gap in r²SCAN+rVV10 is typically 20 to 30% too narrow, by our tests."], "caution": "Some of these results are doubtful; see the notes after them.", "values": {"electron_mass_mₑ": 27, "electron_masses_by_direction_mₑ": {"at 17° from a": 15, "at 18° from the normal to the ac plane": 34, "at 9° from the normal to the ab plane": "over 50"}, "electron_density_of_states_mass_mₑ": 13, "effective_density_of_conduction_states_at_300_K_per_cm3": 1.2e+21, "conduction_bottom_at": "zone-boundary point k = (0.5, 0, 0)", "distance_to_the_next_conduction_band_eV": 0.0, "hole_mass_mₑ": 12, "hole_masses_by_direction_mₑ": {"at 3° from c": 4.9, "at 14° from [1−10]": 22, "at 22° from [110]": "over 50"}, "hole_density_of_states_mass_mₑ": 10, "effective_density_of_valence_states_at_300_K_per_cm3": 8.5e+20, "valence_top_at": "zone-boundary point k = (0, 0.5, 0)", "distance_to_the_next_valence_band_eV": 0.02}, "structure": {"cell": {"a": 7.586, "b": 8.741, "c": 9.22, "alpha": 83.01, "beta": 66.56, "gamma": 75.17}, "sites": [["Li", "2i", 0.211, 0.1374, 0.0598], ["Li", "2i", 0.2763, 0.4626, 0.0091], ["H", "2i", 0.028, 0.8132, 0.074], ["H", "2i", 0.1445, 0.9962, 0.8056], ["H", "2i", 0.1363, 0.2616, 0.7998], ["H", "2i", 0.2245, 0.104, 0.554], ["H", "2i", 0.2316, 0.5811, 0.3927], ["H", "2i", 0.3255, 0.3456, 0.4542], ["H", "2i", 0.341, 0.1666, 0.2881], ["H", "2i", 0.5037, 0.3496, 0.2922], ["C", "2i", 0.1837, 0.8695, 0.6319], ["C", "2i", 0.1865, 0.7204, 0.5865], ["C", "2i", 0.23, 0.9887, 0.5184], ["C", "2i", 0.2322, 0.6939, 0.4292], ["C", "2i", 0.2772, 0.9618, 0.3601], ["C", "2i", 0.279, 0.8126, 0.316], ["O", "2i", 0.0569, 0.3756, 0.1498], ["O", "2i", 0.1319, 0.891, 0.7856], ["O", "2i", 0.1146, 0.1738, 0.8764], ["O", "2i", 0.1613, 0.4269, 0.6526], ["O", "2i", 0.2514, 0.9027, 0.0447], ["O", "2i", 0.2915, 0.5489, 0.8003], ["O", "2i", 0.3032, 0.6222, 0.1144], ["O", "2i", 0.3167, 0.0748, 0.2481], ["O", "2i", 0.3897, 0.3037, 0.3482], ["O", "2i", 0.4305, 0.2454, 0.9559], ["S", "2i", 0.1421, 0.5697, 0.7312], ["S", "2i", 0.355, 0.7714, 0.1161]], "relaxed_in": "r²SCAN+rVV10", "starting_structure": "a measured one from the Crystallography Open Database"}, "ground_state": {"method": "r²SCAN+rVV10", "program": "dft", "energy_above_hull_meV_per_atom": 125, "magnetic_order": "none"}, "notes_on_the_results": {"notes": ["Electrons, whose edge lies at the zone-boundary point k = (0.5, 0, 0): 15.4 mₑ at 17° from a, 33.5 at 18° from the normal to the ac plane and 61 at 9° from the normal to the ab plane, with a harmonic mean of 27.0. Their density-of-states mass, with all bands and valleys, is 13.4 mₑ. At the edge's own wavevector, the next band lies 0.17 eV higher. Among the states within 0.1 eV of the edge, that vertical distance falls to zero.", "The valence band comes within 0.02 eV of its top at the zone-boundary point k = (0.5, 0, 0) too.", "Holes, whose edge lies at the zone-boundary point k = (0, 0.5, 0): 4.86 mₑ at 3° from c, 21.6 at 14° from [1−10] and 180 at 22° from [110], with a harmonic mean of 11.6. Their band comes within 0.02 eV of that edge at the zone-boundary point k = (0.5, 0, 0), where the gap counts as direct. Their density-of-states mass, with all bands and valleys, is 10.5 mₑ. At the edge's own wavevector, the next band lies 0.10 eV lower. Among the states within 0.1 eV of the edge, that vertical distance falls to about 0.02 eV."], "on_the_method": {"known_error": "We have no test on bands as narrow as its electrons' and holes', whose masses depend strongly on the functional, and whose real carriers often hop as small polarons."}}, "run_times": {"this_property": ["r²SCAN+rVV10 single point with band energies, 5 runs (56 atoms, 3×3×3 k-mesh): from 10 s (bands at 1 k-point) to 52 s (bands at 320 k-points) on 16 vCPUs (AMD EPYC), summing to 2.7 min.", "BoltzTraP2, band interpolation and Boltzmann transport (56 atoms, 7 bands, 214 irreducible k-points): 3 s on 4 vCPUs (AMD EPYC).", "Together these used 43 vCPU-minutes."]}}